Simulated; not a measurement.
{"step": "MoF5* → MoF4* + F*", "covered_by": "F*, 18 in the cell, or 14.5 a nm²", "face": "tetragonal MoSi₂(112)", "about": "Part of a network of reactions for the thermal atomic layer deposition of MoSi2 on itself. The slab was cut from the crystal at rev-vdW-DF2's lattice (a = 3.215, c = 7.867 Å), and is 8.3 Å thick, with its lowest 57% of atoms held and Si outermost. In rev-vdW-DF2 it had the lowest surface energy of 19 endings of 9 low-index faces that aren't polar, each in its smallest cell, at chemical potentials midway between those of the film's equilibria with its two neighbouring solids. In rev-vdW-DF2's tests of this slab with Cl, CO and an adatom, a finer k-mesh than the energies' moved an energy of adsorption by up to 0.02 eV (1.8%), a wider cell (where the site was the same) by 0.03 eV (2.3%), and more held layers by 0.09 eV (7.4%), where the percentages are of those energies' mean size. Its outer atoms shift off their symmetric places, in patterns that lie within 0.02 eV a cell of one another. The film is taken to be this form of the crystal, though it may grow in another, or be amorphous.", "method": "Plane-wave PAW DFT in our DFT code. rev-vdW-DF2 made the structures and vibrations, from starts that learned potentials proposed, and r²SCAN+rVV10, optB88-vdW and RPBE are single points on those structures. optB88-vdW is close kin to rev-vdW-DF2, so their agreement shows little. RPBE has no dispersion, so it binds large fragments too weakly, to the slab and to each other. A star marks what is adsorbed. Energies are electronic, with no zero-point energy unless they say so. PET-MAD ran with D3 dispersion. The slab is Mo24Si60, with its lowest 48 atoms held, in a cell of 1.24 nm² by 25 Å, with a dipole correction. Its k-mesh is 2×2 shifted for structures and 3×3 for energies, which are extrapolated from a Gaussian smearing of 0.2 eV. Each energy had a search for lower electronic states. rev-vdW-DF2's also tested for a magnet, and the other methods have spin only where it found one. In a bond or a structure the slab's atoms are marked (s) and the layer's (l), and z is from the slab's highest atom under the layer alone. Atoms count as bonded within 1.22 times the sum of their covalent radii plus 0.1 Å, and hollows of different stacking aren't told apart. Wavenumbers are with the slab held still, so by the reduced mass the stretch of a bond to one of its atoms is too low, by up to about half where that atom is much the lighter. The layer is held still too, so the stretch of a heavy atom's bond to one of its light atoms can be several times too low. The layer's copies are spectators, and whatever the equation names is added to them. Every structure has that same count, which stay whole on the slab but are arranged anew, and its energy is taken against the layer alone, as its own search arranged it, which needn't be the lowest way. What is added can squeeze the spectators into the rest of a small cell, which can cost more than on a wide face at this coverage. Only a metal atom that is added, bare or in a complex, may bond to spectators, and not if one of its ligands is their like. Any other bond to one counts as another species, and so as another step. Whether such a layer would form, or last at a process's temperature, isn't tested here. Each reactant and product is at its lowest found, in a cell of its own with the whole layer. But MoF5* was sought by landing the free molecule, so a lower form may lie behind a barrier. A path may pass through such a form, and the values still count from the given one.", "the_layer_alone_in_rev-vdW-DF2": {"copies_by_their_bonds": {"F to 1 Si": 13, "F to 1 Mo and 1 Si": 3, "F to 2 Si": 2}, "it_rebuilds_the_face": "It moves atoms of the slab by up to about 1.5 Å."}, "search": "The learned potential PET-MAD began 18 scans and 40 guesses with the bonds half made, tried tops in 64 further arrangements of the spectators, and refined the lowest. DFT tried 2 of its lowest paths, and a lower one may exist. Moves between sites, of the spectators too, are taken to be faster than the step.", "known_errors": ["Against 15 barriers of small molecules on Ru, Rh, Ir and NiAl, derived from measurements (three are those of functionals that match molecular beams, one of them RPBE), the mean absolute error was 0.41 eV (46% of the mean size) in rev-vdW-DF2, 0.50 (55%) in r²SCAN+rVV10, 0.35 (39%) in optB88-vdW and 0.16 (18%) in RPBE. On average rev-vdW-DF2 put the 7 from the gas 0.56 eV (77%) too low, the 5 splittings on the surface 0.29 eV (31%) too low and the 3 recombinations 0.28 eV (22%) too high. In rev-vdW-DF2, 29 differences between them of over 0.2 eV (0.87 on average) were 58% off, and 86% had the right sign. So rev-vdW-DF2 missed our pass mark (0.2 eV and 25%, with differences under 50% off and 85% right in sign). RPBE met it. Trends between faces are barely tested. No measured case had a halogen, a precursor or a large ligand, or was on Mo or a silicide.", "In all 26 whole reactions that were checked against tabulated enthalpies (of metal halides, carbonyls and RuO₄), all four methods put the way from the gaseous precursor to the film too far uphill, by a mean 1.6 to 1.9 eV a molecule (47% to 57% of the mean size). Their spread doesn't show this error, and how it's shared among the steps is unknown.", "That check is of clean faces. Among spectators only two values were checked, water's binding among O on Ru and CO's barrier to burning among O on Rh (with 0.44 of a layer, against the measured 0.5), and the mean absolute error was 0.18 eV (20% of the mean size) in rev-vdW-DF2, 0.33 (37%) in r²SCAN+rVV10, 0.18 (21%) in optB88-vdW and 0.27 (30%) in RPBE. These are too few for a pass.", "A lower arrangement may exist. A fragment that is no step's reactant has seldom had such a start.", "Of 161 random states and tops on covered faces, a search twice as long from another seed found one lower by over 0.1 eV for 29 (18%), by 1.12 eV at most, and only a higher one for 25. It found one for 1 of the 2 that had none.", "In 14 random cases with no spin in the narrower cells, VASP's r²SCAN+rVV10 gave the saddles' heights over their two ends within 0.008 eV of this program's on average (1.0% of their mean size), and 0.04 eV at worst."], "outcome": "The top is a saddle that was converged on DFT's forces, with a negative curvature along its mode. DFT relaxations from its two sides gave the structures before and after it. Those could stop at 0.05 eV/Å, so either may be a shelf and no true minimum.", "top_above_the_reactants_eV": {"covered": {"r²SCAN+rVV10": 0.94, "optB88-vdW": 1.56, "RPBE": 3.13}, "clean": {"rev-vdW-DF2": 0.16, "r²SCAN+rVV10": 0.27, "optB88-vdW": 0.16, "RPBE": 0.19}}, "top_above_the_free_molecule_eV": {"covered": {"r²SCAN+rVV10": -0.04, "optB88-vdW": 0.62, "RPBE": 3.22, "signs": "differ"}, "clean": {"rev-vdW-DF2": -2.59, "r²SCAN+rVV10": -3.14, "optB88-vdW": -2.71, "RPBE": -1.54}}, "rise_of_the_top_from_the_clean_face_eV": {"r²SCAN+rVV10": 3.11, "optB88-vdW": 3.33, "RPBE": 4.76, "signs": "agree"}, "rates": {"about": "By transition-state theory, at kT/h over the highest in free energy of the top and the two sides, with no tunnelling, diffusion or count of equivalent paths. Where two fragments meet, a constant is per site, and is to be multiplied by both coverages. The adsorbate's atoms vibrate harmonically on a rigid slab, with imaginary modes and those under 50 cm⁻¹ raised to that, which understates the entropy of what is loosely bound. They leave out the layer's own vibrations and the entropy of its arrangements. The products apart have no energy here, so no rise to them is counted.", "°C": [200, 300, 400], "forward": {"rev-vdW-DF2_zero_point_change_to_the_top_eV": 0.03, "rev-vdW-DF2_prefactor_over_the_top_at_300_°C_per_s": "3.1e+10", "log10_rate_constant_per_s": {"rev-vdW-DF2": [-6.8, -3.9, -1.8], "r²SCAN+rVV10": [0.2, 2.0, 3.2], "optB88-vdW": [-6.4, -3.5, -1.5], "RPBE": [-23.1, -17.3, -13.2], "range": [23.3, 19.3, 16.4], "range_without_RPBE": [7.0, 5.9, 5.0]}}, "from_the_gas": {"about": "Of an ideal gas that is trapped at every collision, and then either leaves or takes this step, on 15 sites a nm². It assumes a free way to where the path begins, which may be a ready hole in the layer, so the real chance may be orders of magnitude lower.", "collisions_per_site_and_s_at_10_Pa": [5800.0, 5300.0, 4900.0], "log10_chance_per_collision_if_the_way_in_is_free": {"rev-vdW-DF2": [-17.0, -15.2, -13.9], "r²SCAN+rVV10": [-7.3, -7.1, -7.0], "optB88-vdW": [-14.3, -12.9, -11.9], "RPBE": [-42.0, -35.8, -31.4], "range": [34.7, 28.7, 24.4], "range_without_RPBE": [9.7, 8.1, 6.9]}}}, "in_rev-vdW-DF2": {"apart": {"MoF5*": "F to 1 Si", "F*": "F to 2 Si"}, "along_the_path": {"before": {"eV_against_the_top_on_the_structures_mesh": -0.24, "parting_Mo1–F6_Å": 2.14, "bonded": "Mo to 1 Mo and 2 Si; F to 1 Si (×3)"}, "top": {"eV_against_the_top_on_the_structures_mesh": 0.0, "parting_Mo1–F6_Å": 2.62, "bonded": "Mo to 1 Mo and 4 Si; F to 1 Si (×3)"}, "after": {"eV_against_the_top_on_the_structures_mesh": -0.04, "parting_Mo1–F6_Å": 2.94, "bonded": "Mo to 1 Mo and 4 Si; F to 1 Si (×3)"}}, "at_the_top": {"bonds_to_the_slab_Å": {"Mo1–Mo(s)": [2.69], "Mo1–Si(s)": [2.83, 2.93, 3.04, 3.07], "F2–Si(s)": [1.8], "F3–Si(s)": [1.67], "F6–Si(s)": [1.64]}, "own_bonds_Å": {"Mo1–F2": 2.21, "Mo1–F3": 2.25, "Mo1–F4": 1.87, "Mo1–F5": 1.87}, "bader_charge_e": -1.84, "bader_charges_e": {"Mo1": 1.73, "F2": -0.82, "F3": -0.8, "F4": -0.54, "F5": -0.59, "F6": -0.83}, "work_function_eV": {"the_layer_alone": 6.87, "with_it": 6.46}, "moment_of_the_cell_μB": 1.56, "wavenumbers_cm-1": "75i 71 92 132 148 163 187 202 250 265 284 300 341 434 551 597 627 638", "to_the_nearest_spectators_Å": ["F3–F(l) 2.36", "F2–F(l) 2.42", "F2–F(l) 2.44"], "structure_Å": "Mo1 0.00 0.00 0.77; F2 1.45 -1.64 0.52; F3 1.87 0.80 1.72; F4 0.01 -0.97 2.37; F5 -1.27 1.24 1.35; F6 -1.95 -1.74 0.94; Mo(s) -0.11 -0.15 -1.92; Si(s) 2.08 -1.00 -1.03; Si(s) -0.65 2.21 -1.23; Si(s) 2.98 0.68 0.47; Si(s) -1.55 -1.90 -0.64; F(l) 2.36 2.13 -0.16; F(l) -0.24 -3.22 -0.18; F(l) 3.62 -0.90 1.36"}}, "notes": ["MoF5* is bound differently on the clean face (Mo to 1 Mo and 2 Si; F to 1 Si (×3)), so the two faces' values are of unlike states."], "doubts": ["Some of these results are doubtful; see the notes after them."], "notes_on_the_results": {"doubts": ["MoF5*, with the layer, moves an atom of the slab by about 1.37 Å, so it doesn't simply lie on the face as that was cut.", "In rev-vdW-DF2 1 of 6 starts of MoF5* didn't stay as they were. The lowest of those bonded to a spectator, or changed or pushed off one, 0.29 eV above the given state.", "On PET-MAD 13 of 112 starts of MoF5* broke up, so it may split where it reaches the slab, as most of those starts put it in a ready hole in the layer. Its state is only the lowest that stayed whole.", "F*, with the layer, moves an atom of the slab by about 1.78 Å, so it doesn't simply lie on the face as that was cut.", "The top, with the layer, moves an atom of the slab by about 1.82 Å, so it doesn't simply lie on the face as that was cut."]}, "run_times": ["a search for a fragment's layers with the learned potential PET-MAD (113 atoms): 2,383 s on 16 vCPUs (AMD EPYC).", "anneals by molecular dynamics, and relaxations with a learned potential, and not DFT (102 atoms): 85 s on one shared H100.", "relaxations with a learned potential, and not DFT (102 atoms): 3 s on one shared H100.", "rev-vdW-DF2 relaxation of a slab in our DFT code, 5 runs (102 atoms): 80 to 221 s each on 16 vCPUs (AMD EPYC, Intel Xeon).", "rev-vdW-DF2 single point on a slab in our DFT code, with a search for lower electronic states, 2 runs (102 atoms): 19 to 171 s each on 16 vCPUs (AMD EPYC).", "a search for a fragment's poses with the learned potential PET-MAD (90 atoms): 601 s on 16 vCPUs (AMD EPYC).", "a search for a step's saddles with the learned potential PET-MAD, 2 runs (90 to 108 atoms): 880 to 3,199 s each on 16 vCPUs (AMD EPYC, Intel Xeon).", "a search for a fragment's poses among spectators with the learned potential PET-MAD (108 atoms): 1,976 s on 16 vCPUs (AMD EPYC).", "rev-vdW-DF2 search for a saddle and its ends in our DFT code, with the learned potential PET-MAD choosing the steps (108 atoms): 4,131 s on 16 vCPUs (Intel Xeon).", "r²SCAN+rVV10 single point on a slab in our DFT code, with a search for lower electronic states (102 atoms): 132 s on 16 vCPUs (AMD EPYC).", "optB88-vdW single point on a slab in our DFT code, with a search for lower electronic states (102 atoms): 37 s on 16 vCPUs (AMD EPYC).", "RPBE single point on a slab in our DFT code, with a search for lower electronic states (102 atoms): 23 s on 16 vCPUs (AMD EPYC).", "rev-vdW-DF2 single point on a slab in our DFT code, with a search for lower electronic states (108 atoms): 131 s on 32 vCPUs (AMD EPYC).", "r²SCAN+rVV10 single point on a slab in our DFT code, with a search for lower electronic states (108 atoms): 565 s on 32 vCPUs (Intel Xeon).", "optB88-vdW single point on a slab in our DFT code, with a search for lower electronic states (108 atoms): 245 s on 32 vCPUs (Intel Xeon).", "RPBE single point on a slab in our DFT code, with a search for lower electronic states (108 atoms): 78 s on 32 vCPUs (AMD EPYC).", "rev-vdW-DF2 force constants of an adsorbate by finite differences in our DFT code (108 atoms): 689 s on 16 vCPUs (AMD EPYC)."]}